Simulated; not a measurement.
{"formula": "La4Se3S", "space_group": "Cmmm", "property": "surface energy and work function", "of": {"face": "(1 1 0)", "terminations": ["SeS, with 2 La at 1.67 Å beneath it as cut", "2 La, with 2 Se at 1.82 Å beneath it as cut"]}, "method": {"name": "r²SCAN+rVV10 on a slab", "program": "dft", "known_error": "In our r²SCAN tests, work functions were 0.2 eV too low on average and up to 0.7 (37 faces of 16 crystals), and five elements' mean surface energies within 21% of measurement; compounds' are untested."}, "notes": ["The surface stress is rough: in our test on one face of a metal, it went from 0.8 to 1.9 N/m with the mesh and the thickness.", "The cut breaks 9.5 La–S (2.93 Å), 9.5 La–Se (3.02 Å) and 3.2 La–La (4.04 Å) bonds per nm², for the two new faces together.", "The slab's two sides differ, so its energy and stress are their means, and any pair of numbers is in the order of the terminations.", "The slab is bare and stoichiometric. A learned potential (PET-OMat) chose its cut and starting positions, from which r²SCAN+rVV10 relaxed it, with its middle held. A reconstruction may have been missed, and no other thickness was tried."], "structure": {"cell": {"a": 8.543, "b": 12.057, "c": 4.257}, "sites": [["La", "4g", 0.2364, 0, 0], ["La", "4j", 0, 0.2428, 0.5], ["Se", "2c", 0.5, 0, 0.5], ["Se", "4e", 0.25, 0.25, 0], ["S", "2d", 0, 0, 0.5]], "relaxed_in": "r²SCAN+rVV10", "starting_structure": "a calculated one from the Alexandria database", "slab": {"atoms": 16, "thickness_A": 13.9, "surface_cell": {"a": 4.26, "b": 7.39, "gamma": 90.0}}}, "values": {"mean_surface_energy_J_per_m2": 1.41, "work_function_eV": [5.19, 3.36], "mean_tensile_surface_stress_averaged_over_directions_N_per_m": -0.2, "outer_atoms_move_out_from_slab_middle_A": [{"Se": -0.04, "S": -0.27}, {"La": -0.13}]}, "ground_state": {"method": "r²SCAN+rVV10", "program": "dft", "energy_above_hull_meV_per_atom": 3, "magnetic_order": "none"}, "notes_on_the_results": {"notes": ["Another cut of this face gives 1.35 J/m², as the mean of its two sides.", "Another cut of this face gives 1.29 J/m²."]}, "run_times": {"this_property": ["The learned potential PET-OMat, first guess at the structure, which DFT may not use (8 atoms): 10 s on 4 vCPUs (AMD EPYC).", "The learned potential PET-OMat, screening and relaxations of candidate slabs, 3 runs (at most 112 atoms): from 31 s (1 face) to 2.0 min (13 faces) on 16 vCPUs (AMD EPYC), summing to 3.0 min.", "r²SCAN+rVV10 relaxation in a fixed cell, 5 runs (cell with vacuum): from 28 s (32 atoms, 25 k-points, 5 steps) to 3.0 min (32 atoms, 27 k-points, 6 steps) on 16 vCPUs, summing to 6.2 min.", "r²SCAN+rVV10 single point, 10 runs: from 23 s (8 atoms, 1,001 k-points) to 1.8 min (32 atoms, 56 k-points, cell with vacuum) on 16 vCPUs, summing to 8.3 min.", "Together these used 4.7 vCPU-hours.", "These runs were for 5 cuts of its faces together."]}}